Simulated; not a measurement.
{"material": "4 layers of MoS₂, stacked as AbA BcB CaC BcB", "series": ["4 layers of MoS₂: the stacking changes"], "method": "Plane-wave PAW DFT in VASP, with static nuclei and a dipole correction, for a free-standing stack. It's relaxed in r²SCAN+rVV10 at 380 eV and 12×12 k-points, and again in each of rev-vdW-DF2, optB86b-vdW and LDA, on that method's own lattice. The lattice is the lone layer's. HSE06-D3(BJ) gives single points on the r²SCAN+rVV10 structures, at 350 eV and 6×6 k-points. Levels are generalised Kohn–Sham ones, on the mesh and the lines of symmetry, or for HSE06 on its mesh and at the main method's edges and valleys. Spin–orbit coupling is left out unless it's named, and starts with spin were tried in r²SCAN+rVV10. Each layer's type of structure is assumed, and it may never have been made in that form. The stacking is chosen, and keeps its threefold symmetry. It needn't be the lowest. The FFT grids are set by hand, so that compared runs share them, and VASP warns wherever one is under its accurate size.", "definitions": "A stacking's letters are its planes' sites from the bottom, with capitals for the anions and a space between layers. Two layers are parallel if the sites run the same way from the first plane of each to its second. The binding energy is against the layers alone on the same lattice, per area of one interface, and a spacing is between the facing planes of atoms. The potential's step is the electrostatic potential in the vacuum above less that below, and so is positive where the dipole points up. An electron's vacuum level is that much higher below than above. The polarisation is the dipole per area, which is ε₀ times the step. The moved electrons are those that cross the middle of a gap as the layers are put together.", "known_errors": ["Against measurements, r²SCAN+rVV10's mean absolute error, as a share of their mean, is 16% for the steps of BN's and four dichalcogenides' parallel stacks of 2 to 6 layers (chiefly Wang et al., arXiv:2108.07659, and Cao et al., arXiv:2407.20303; 14 values, mostly too low; 18% in changes between like cases, with 13 of 16 the right way; mark met); 0.3% for hexagonal layers' lattice constants, against their bulk crystals' (11 values, mostly too high; 2.2% in changes between like cases, with 53 of 53 the right way; mark met); 1.6% for the distances between layers' middles, against their bulk crystals' (13 values, mostly too high; 3.4% in changes between like cases, with 67 of 67 the right way; mark met). The marks are our own, and were set beforehand.", "r²SCAN+rVV10's steps are 10% off measured ones in bilayers and 20% in thicker stacks, for BN and dichalcogenides. It puts MoS₂'s above those of WS₂, MoSe₂ and WSe₂, where the one study of all four puts it lowest.", "The LDA has no long-range dispersion. Its binding energies in an early sample of bilayers differ from r²SCAN+rVV10's by 34% (144 cases, mostly below, and 50% at worst).", "Band edges and gaps weren't checked against measurements. These methods' gaps, HSE06's included, are usually under a free layer's quasiparticle gap."], "layers": [{"layer": "MoS₂", "structure": "trigonal prismatic (H)", "r²SCAN+rVV10": {"own_lattice_constant_A": 3.171, "strain_percent": 0.0, "size_of_its_own_step_V": 0.0}}], "each_layer_against_the_one_below": ["parallel", "parallel", "parallel"], "lattice_constant_A": {"r²SCAN+rVV10": 3.171, "rev-vdW-DF2": 3.163, "optB86b-vdW": 3.161, "LDA": 3.12}, "binding_energy_meV_per_A2": {"r²SCAN+rVV10": 22.05, "LDA": 12.64}, "spacings_from_the_bottom_A": {"r²SCAN+rVV10": [3.102, 3.094, 3.102], "rev-vdW-DF2": [3.018, 3.017, 3.018], "optB86b-vdW": [3.036, 3.035, 3.036], "LDA": [2.89, 2.895, 2.89]}, "potential's_step_mV": {"r²SCAN+rVV10": -56.0, "rev-vdW-DF2": -63.1, "optB86b-vdW": -59.4, "LDA": -82.9, "HSE06-D3(BJ)": -51.3}, "methods_agree_on_its_sign": "yes", "polarisation_pC_per_m": {"r²SCAN+rVV10": -0.496, "rev-vdW-DF2": -0.559, "optB86b-vdW": -0.526, "LDA": -0.734, "HSE06-D3(BJ)": -0.454}, "rise_of_the_mean_potential_at_the_atoms_from_each_layer_to_the_next_mV": {"r²SCAN+rVV10": [-46.8, -54.8, 45.6], "rev-vdW-DF2": [-52.9, -61.4, 51.1], "rev-vdW-DF2 with spin–orbit coupling": [-52.8, -61.3, 51.1], "optB86b-vdW": [-50.2, -57.8, 48.6], "LDA": [-68.5, -80.5, 66.2], "HSE06": [-43.1, -50.4, 42.1]}, "electrons_moved_up_across_each_gap_1e12_per_cm2": {"r²SCAN+rVV10": [1.68, 1.78, -1.68]}, "gap_eV": {"r²SCAN+rVV10": 1.078, "rev-vdW-DF2": 0.979, "rev-vdW-DF2 with spin–orbit coupling": 0.951, "optB86b-vdW": 1.012, "LDA": 0.841, "HSE06": 1.493}, "valence_and_conduction_edges_against_the_vacuum_above_eV": {"r²SCAN+rVV10": [-5.517, -4.439], "rev-vdW-DF2": [-5.52, -4.54], "rev-vdW-DF2 with spin–orbit coupling": [-5.517, -4.566], "optB86b-vdW": [-5.494, -4.482], "LDA": [-5.397, -4.557], "HSE06": [-5.755, -4.262]}, "their_places": {"r²SCAN+rVV10": ["Γ, with 6%, 34%, 47% and 12% on the layers from the bottom", "K, with 100%, 0%, 0% and 0% on the layers from the bottom"], "rev-vdW-DF2 with spin–orbit coupling": ["Γ, with 6%, 34%, 48% and 12% on the layers from the bottom", "0.56 of the way from Γ to K, with 29%, 39%, 22% and 10% on the layers from the bottom"], "HSE06": ["Γ, with 6%, 35%, 46% and 12% on the layers from the bottom", "K, with 100%, 0%, 0% and 0% on the layers from the bottom"]}, "r²SCAN+rVV10_structure": {"cell_A": [[2.7463, -1.5856, 0.0], [2.7463, 1.5856, 0.0], [0.0, 0.0, 37.0]], "fractional_positions": {"S": "0.0000 0.0000 0.2059; 0.0000 0.0000 0.2901; 0.3333 0.3333 0.3740; 0.3333 0.3333 0.4582; 0.6667 0.6667 0.5418; 0.6667 0.6667 0.6261; 0.3333 0.3333 0.7099; 0.3333 0.3333 0.7941", "Mo": "0.3333 0.3333 0.2480; 0.6667 0.6667 0.4161; 0.0000 0.0000 0.5839; 0.6667 0.6667 0.7520"}}, "run_times": ["r²SCAN+rVV10 relaxation in VASP, 3 runs (3 atoms): 91 to 117 s each on 8 vCPUs (AMD EPYC).", "r²SCAN+rVV10 relaxation in VASP (12 atoms): 527 s on 16 vCPUs (AMD EPYC).", "r²SCAN+rVV10 single point and bands in VASP (12 atoms): 236 s on 32 vCPUs (AMD EPYC).", "rev-vdW-DF2 relaxation in VASP, 3 runs (3 to 12 atoms): 54 to 424 s each on 8 vCPUs (AMD EPYC, Intel Xeon).", "rev-vdW-DF2 single point and bands in VASP (12 atoms): 155 s on 16 vCPUs (AMD EPYC).", "rev-vdW-DF2 single point and bands with spin–orbit coupling in VASP (12 atoms): 618 s on 32 vCPUs (AMD EPYC).", "optB86b-vdW relaxation in VASP, 3 runs (3 to 12 atoms): 58 to 418 s each on 8 vCPUs (AMD EPYC, Intel Xeon).", "optB86b-vdW single point and bands in VASP (12 atoms): 124 s on 16 vCPUs (AMD EPYC).", "LDA relaxation in VASP, 3 runs (3 to 12 atoms): 29 to 329 s each on 8 vCPUs (AMD EPYC, Intel Xeon).", "LDA single point and bands in VASP (12 atoms): 101 s on 16 vCPUs (Intel Xeon).", "r²SCAN+rVV10 single points with spin in VASP (12 atoms): 747 s on 16 vCPUs (AMD EPYC).", "r²SCAN+rVV10 single points of the layers, together and alone, in VASP (12 atoms): 369 s on 16 vCPUs (AMD EPYC).", "HSE06-D3(BJ) single point in VASP (12 atoms): 2,167 s on 32 vCPUs (AMD EPYC)."]}